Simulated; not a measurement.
{"formula": "Ge", "space_group": "Fd-3m", "property": "sound speeds, the Debye temperature, and rough estimates of the thermal conductivity", "method": {"name": "Christoffel's equation for sound, starting from the crystal as relaxed in PBE", "program": "dft", "run_in": "PBE", "by_quantity": ["Debye temperature, longitudinal speed of sound, transverse speed of sound: PBE, from the elastic constants"], "in_general": "The elastic constants, from strained cells in the ground state's own method, give the speeds and the Debye temperature. Cahill's model gives the conductivity of a glass, and Slack's formula a rough one for the crystal, with no scattering calculated and the anharmonicity guessed from Poisson's ratio. In our test on 51 measured crystals, with r²SCAN's elastic constants, Slack's was typically off by a factor of 2.6, either way. The ground state's own program gives the stresses. Our own scripts fit the elastic constants to them, and apply the published formulas."}, "structure": {"origin_choice": 2, "cell": {"a": 5.761}, "sites": [["Ge", "8a", 0.125, 0.125, 0.125]], "relaxed_in": "PBE", "starting_structure": "a measured one from the Crystallography Open Database"}, "values": {"longitudinal_sound_speed_of_a_polycrystal_in_km/s": 4.87, "shear_sound_speed_of_a_polycrystal_in_km/s": 3.0, "Debye_mean_of_the_sound_speeds_in_km/s": 3.29, "highest_sound_speed_in_any_direction_in_km/s": 5.14, "lowest_sound_speed_in_any_direction_in_km/s": 2.58, "acoustic_impedance_of_a_polycrystal_in_MRayl": 24.6, "Debye_temperature_from_the_elastic_constants_in_K": 340, "least_lattice_thermal_conductivity_at_300_K_by_Cahill's_model_in_W/(m_K)": 0.68, "lattice_thermal_conductivity_at_300_K_by_Slack's_formula_in_W/(m_K)": null}, "notes_on_the_results": {"notes": ["Sound, from the elastic constants by the DFT code's PBE: in a polycrystal 4.87 km/s lengthwise and 3.00 in shear, from a bulk modulus of 59.1 GPa, a shear modulus of 45.4 GPa and a density of 5.05 g/cm³. Its acoustic impedance is 24.6 MRayl.", "The three waves' speeds in km/s are 4.54, 3.32 and 3.32 along a. Over all directions they range from 2.58 to 5.14.", "Debye temperature: 340 K, from a mean speed of 3.29 km/s, which is over the single crystal's directions and weights the slowest waves most.", "Cahill's model gives 0.68 W/(m K) at 300 K for the conductivity that its lattice would have as a glass, which is roughly the least that it could have.", "In PBE it is a metal, whose electrons carry and scatter heat, so Slack's estimate is left out."]}, "run_times": {"this_calculation": ["PBE relaxation in a fixed cell for the elastic constants, 2 runs (2 atoms, 20×20×20 k-mesh, 3 steps): 9 to 12 s each on 16 vCPUs."]}}